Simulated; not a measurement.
{"material": "amorphous Ta₉₃W₇ oxide", "family": "optical oxide films and glasses", "design": {"base": "Ta", "second": "W", "second_percent": 7, "third": null, "third_percent": 0, "fourth": null, "fourth_percent": 0}, "nominal_atomic_percent": {"O": 71.71, "Ta": 26.31, "W": 1.98}, "method": "One cell of this glass, which learned potentials quenched from the melt and DFT then relaxed. One cell's values scatter about the glass's. Springs kept the hot anions from pairing. So fast a quench leaves more disorder than a real glass has, and the composition may really crystallise or unmix. VASP then calculated the cells in r²SCAN+rVV10 at one k-point, without spin. A cell counts as relaxed if no force is over 0.15 eV/Å. A learned potential proposes how the ions follow a strain or a field, and directions in which it slides are pinned. That can leave one cell's modulus a fifth too high. The moduli are Voigt's averages, an upper bound. Neighbours are counted within 1.32 times the cation's usual distance to its three nearest anions, and their means are over the cations. The mean bond length averages each kind of bond's median. The formation energy is from the elements' crystals and molecules, whose runs had their own cutoff and k-meshes, with no correction. The electrons' responses are plain r²SCAN's. The spectrum is of independent electrons on a finer mesh, with the empty bands raised by HSE06's shift. Tauc's line is fitted where α is 30,000 to 200,000 per cm, and no gap is given where it ends well below the cells' lowest transitions. The index is at 633 nm, from ε∞ in a finite field, with that spectrum's dispersion.", "check_against_measurements": {"summary": "Against measurements on dense films and bulk glasses of oxides and oxynitrides, this method's mean error, and its root-mean-square error in a change, were: density 1% low and 5% (45 cases); Young's modulus 18% low and 21% (29 cases); index 1% high and 3% (34 cases); dielectric constant κ 3% low and 37% (76 cases); Tauc gap 13% low and 23% (31 cases, and 1 with no value). Over amorphous materials of all sorts, they were 1% high and 2% for 50 bond lengths, and 1% high and 13% for 53 coordination numbers. No formation energy or thermal conductivity was compared.", "properties": {"density": {"bar": "met", "least_change_taken_as_resolved": "12%"}, "Young's modulus": {"bar": "missed, with an error in a change of 21% (23% among films), against a bar of 11% and 64% for predicting no change", "least_change_taken_as_resolved": "26%"}, "refractive index": {"bar": "missed, with an error in a change of 4.1% among films, against a bar of 3.5% and 19% for predicting no change", "least_change_taken_as_resolved": "7%"}, "dielectric constant κ": {"bar": "missed, with an error in a change of 37% (45% among films), against a bar of 15% and 90% for predicting no change", "least_change_taken_as_resolved": "57%"}, "Tauc gap": {"bar": "missed, with an error in a change of 23%, against a bar of 9% and 39% for predicting no change", "least_change_taken_as_resolved": "26%"}, "mean bond length": {"bar": "missed, with an error in a change of 2.7% among films, against a bar of 2% and 22% for predicting no change", "least_change_taken_as_resolved": "4%"}, "mean coordination number": {"bar": "missed, with an error in a change of 13% (15% among films), against a bar of 10% and 69% for predicting no change", "least_change_taken_as_resolved": "17%"}}}, "atoms_in_the_cell": {"O": 71, "Ta": 26, "W": 2}, "density_g_per_cm3": 7.298, "youngs_modulus_gpa": 90.245, "mean_coordination": 5.607, "mean_bond_length_angstrom": 1.952, "formation_energy_ev_per_atom": -2.949, "static_dielectric_constant": 18.599, "refractive_index": 2.096, "tauc_gap_ev": 4.386, "bulk_modulus_gpa": 56.148, "shear_modulus_gpa": 36.622, "electronic_dielectric_constant": 4.203, "hse06_gap_between_levels_at_gamma_ev": 3.972, "failures": [], "structure_from_the_learned_potential": {"cubic_cell_side_angstrom": 11.26, "positions_angstrom": {"O": [[5.997, 2.43, 8.48], [3.432, 8.684, 10.486], [3.235, 8.195, 2.877], [8.624, 3.196, 4.792], [9.74, 1.052, 6.19], [6.647, 4.359, 2.915], [1.503, 9.244, 0.814], [8.968, 2.2, 2.492], [9.226, 6.433, 7.001], [4.577, 2.875, 10.559], [10.153, 7.099, 10.097], [4.83, 10.576, 3.789], [1.973, 2.647, 9.915], [5.87, 6.098, 1.169], [10.114, 1.402, 11.206], [7.938, 3.385, 0.608], [10.201, 4.09, 10.679], [6.377, 8.233, 2.891], [6.849, 4.978, 5.748], [10.996, 7.296, 1.442], [8.371, 2.482, 9.515], [10.035, 8.72, 8.009], [9.251, 9.642, 5.438], [6.104, 1.833, 1.017], [5.029, 8.577, 5.656], [3.85, 0.395, 10.493], [0.461, 2.565, 1.635], [2.699, 1.08, 4.062], [2.443, 9.193, 5.796], [1.272, 4.152, 6.565], [10.246, 4.654, 2.151], [4.549, 3.12, 4.968], [9.751, 9.708, 11.026], [11.163, 2.202, 8.445], [0.374, 10.6, 6.865], [8.822, 0.188, 3.865], [6.412, 4.508, 9.848], [10.874, 5.052, 8.48], [10.546, 5.236, 4.816], [8.222, 11.08, 7.887], [5.315, 6.31, 4.033], [10.813, 10.845, 2.029], [5.121, 6.968, 9.819], [10.4, 8.037, 3.907], [6.221, 1.547, 3.645], [1.72, 0.535, 0.34], [0.694, 6.809, 6.534], [8.934, 9.095, 2.065], [5.473, 10.19, 7.961], [1.061, 6.475, 3.403], [3.495, 2.762, 7.842], [3.36, 5.068, 9.483], [2.814, 10.266, 8.444], [0.633, 10.432, 9.826], [6.032, 1.01, 6.247], [8.933, 3.811, 7.269], [1.581, 1.451, 6.412], [1.3, 7.232, 9.098], [3.719, 11.245, 6.09], [1.842, 3.998, 3.914], [8.384, 6.19, 4.104], [3.197, 5.769, 5.404], [3.611, 7.694, 7.952], [8.556, 6.605, 1.728], [6.607, 0.621, 10.017], [2.46, 6.612, 0.434], [3.046, 2.511, 1.6], [0.022, 1.974, 4.119], [7.716, 7.606, 10.702], [4.919, 5.065, 7.257], [0.502, 10.409, 4.204]], "Ta": [[1.68, 10.9, 5.519], [1.727, 7.655, 1.732], [7.091, 2.626, 2.392], [6.497, 0.458, 8.088], [11.01, 11.093, 0.206], [3.028, 6.971, 9.685], [4.686, 3.929, 8.694], [6.455, 6.243, 10.702], [8.734, 5.068, 5.862], [10.8, 6.931, 8.249], [1.595, 2.723, 7.65], [10.004, 3.164, 1.022], [10.2, 6.317, 3.131], [9.786, 10.275, 7.03], [9.864, 3.445, 8.883], [3.887, 9.328, 7.12], [9.917, 9.824, 3.445], [1.324, 5.645, 5.238], [6.732, 2.454, 10.503], [6.892, 6.341, 2.836], [4.956, 4.912, 5.351], [4.762, 1.077, 4.856], [9.404, 7.961, 0.348], [1.685, 2.432, 3.092], [2.444, 10.257, 10.303], [4.813, 8.728, 3.819]], "W": [[3.039, 1.925, 11.121], [9.561, 1.693, 4.555]]}}, "structure_relaxed_by_dft": {"cubic_cell_side_angstrom": 11.22, "positions_angstrom": {"O": [[5.946, 2.355, 8.466], [3.451, 8.683, 10.461], [3.235, 8.183, 2.851], [8.532, 3.225, 4.717], [9.663, 1.064, 6.163], [6.345, 4.384, 3.186], [1.453, 9.212, 0.757], [8.852, 2.19, 2.457], [9.227, 6.391, 7.013], [4.531, 2.897, 10.522], [10.153, 7.078, 10.049], [4.833, 10.535, 3.784], [1.883, 2.733, 9.975], [5.894, 5.958, 1.184], [10.02, 1.425, 11.144], [7.801, 3.514, 0.665], [10.091, 4.128, 10.665], [6.387, 8.255, 2.81], [6.833, 5.049, 5.797], [10.965, 7.254, 1.43], [8.282, 2.558, 9.506], [10.069, 8.679, 7.963], [9.216, 9.629, 5.438], [5.977, 1.93, 1.085], [5.127, 8.612, 5.668], [3.788, 0.449, 10.359], [0.44, 2.56, 1.592], [2.657, 0.997, 4.019], [2.532, 9.15, 5.693], [1.327, 4.156, 6.537], [10.191, 4.606, 2.182], [4.514, 3.018, 4.911], [9.716, 9.703, 10.959], [11.107, 2.121, 8.431], [0.412, 10.571, 6.795], [8.755, 0.167, 3.832], [6.341, 4.481, 9.715], [10.896, 4.993, 8.469], [10.527, 5.224, 4.818], [8.246, 11.027, 7.953], [5.319, 6.483, 4.059], [10.746, 10.851, 2.024], [5.123, 6.941, 9.901], [10.358, 7.992, 3.932], [6.286, 1.521, 3.669], [1.727, 0.536, 0.381], [0.753, 6.772, 6.514], [8.942, 9.055, 2.049], [5.451, 10.145, 8.001], [1.072, 6.442, 3.359], [3.433, 2.609, 7.907], [3.37, 5.062, 9.383], [2.765, 10.167, 8.378], [0.616, 10.495, 9.752], [6.087, 0.941, 6.242], [8.967, 3.757, 7.212], [1.545, 1.473, 6.32], [1.33, 7.249, 9.075], [3.718, 0.009, 6.114], [1.758, 3.938, 3.906], [8.351, 6.128, 4.073], [3.245, 5.687, 5.204], [3.678, 7.622, 7.927], [8.54, 6.587, 1.723], [6.616, 0.626, 10.071], [2.492, 6.58, 0.44], [3.058, 2.53, 1.636], [11.181, 1.901, 4.054], [7.703, 7.576, 10.666], [4.802, 4.879, 7.061], [0.539, 10.281, 4.15]], "Ta": [[1.725, 10.867, 5.442], [1.731, 7.633, 1.718], [6.986, 2.719, 2.445], [6.506, 0.43, 8.118], [10.96, 11.086, 0.199], [3.052, 6.956, 9.669], [4.643, 3.878, 8.592], [6.49, 6.161, 10.672], [8.724, 5.052, 5.841], [10.82, 6.891, 8.202], [1.556, 2.699, 7.616], [9.915, 3.149, 1.022], [10.169, 6.293, 3.111], [9.793, 10.258, 7.026], [9.84, 3.412, 8.871], [3.912, 9.27, 7.092], [9.9, 9.787, 3.455], [1.361, 5.608, 5.186], [6.635, 2.463, 10.503], [6.859, 6.38, 2.819], [5.02, 4.842, 5.153], [4.796, 1.028, 4.868], [9.386, 7.946, 0.33], [1.657, 2.381, 3.056], [2.426, 10.235, 10.242], [4.819, 8.666, 3.825]], "W": [[2.99, 1.959, 11.1], [9.46, 1.686, 4.52]]}}, "run_times": ["melt and quench on the learned potential PET-MAD-S 1.6 (with VASP's single points, to correct its pressure), 6 runs (99 atoms): 5,469 to 10,273 s each on 4 vCPUs (AMD EPYC).", "r²SCAN+rVV10 relaxation in VASP, 6 runs (99 atoms): 626 to 1,846 s each on 16 vCPUs (AMD EPYC).", "r²SCAN response to a field in VASP, 4 runs (99 atoms): 2,292 to 5,263 s each on 16 vCPUs (AMD EPYC).", "r²SCAN+rVV10 force constants in VASP, 4 runs (99 atoms): 601 to 1,200 s each on 16 vCPUs (AMD EPYC, Intel Xeon).", "r²SCAN+rVV10 elastic constants in VASP, 6 runs (99 atoms): 913 to 1,977 s each on 16 vCPUs (AMD EPYC, Intel Xeon).", "HSE06 levels in VASP, 4 runs (99 atoms): 262 to 434 s each on 16 vCPUs (AMD EPYC, Intel Xeon).", "r²SCAN optical spectrum in VASP, 4 runs (99 atoms): 695 to 904 s each on 16 vCPUs (AMD EPYC).", "r²SCAN response to a field in VASP (again, by damped steps, as the Born charges had missed their sum rule) (99 atoms): 6,047 s on 16 vCPUs (AMD EPYC)."]}